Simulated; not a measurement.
{"series": "Wet etching of Si(OSiH₃)(SiH₃)(OH)–H, with 3 further water molecules", "what_changes": "the etchant", "about": "These values are gathered from the members' own records, and the series may have further members that aren't given here. A pair of members is compared in the methods that have both. The methods disagree on it if two put it in opposite orders, each by more than any stated margin, and it's otherwise too close to tell if one is within that margin. Signs are counted likewise. A percentage is null where the mean size is within the margin. Agreement between methods doesn't show that they're right.", "quantities": [{"quantity": "the free-energy barrier at 25 °C, in kJ/mol, as the largest rise from the separate reactants, their complex or an intermediate", "methods_and_checks": ["Each cluster is a free molecule, whose name gives the bond that breaks after a dash, or as atoms 1 and 2 of its SMILES, and one step's rate isn't a film's etch rate. The functionals' values are def2-TZVPD single points by PySCF 2.15.1, in SMD water unless another continuum is named, on B3LYP-D4's structures, which a learned potential proposed, and with B3LYP-D4's vibrations. Any CCSD(T) is Psi4 1.11's DLPNO, with MP2's correction to the basis limit and ωB97M-V's solvation. The separate reactants are the cluster alone, and the etchant with its waters, each at 1 mol/L but for water, which is pure. Every method's barrier is along the path whose top is the lowest found by ωB97M-V, though it may start from a minimum beside that path, and every method's highest free energy is on that same path, which needn't be the lowest by the other methods. These calculations missed their check against measurements. ωB97M-V's barriers are 13 kJ/mol (17%) off on average for molecules in water, and order 49 of 53 clearly different pairs rightly, but its differences are about as far off as the measured ones are large. Against films' etch rates it's 27 kJ/mol (30%) off for Si, Ge and their compounds, and 44 (54%) too low for metals' oxides. It orders only 24 of 35 clear pairs of films rightly, and wrongly makes nitride faster than silica in dilute HF, and Ge slower than Si in H₂O₂.", {"for": ["H₂O₂, as an oxidant", "HO₂⁻, as an oxidant", "peracetic acid, as an oxidant"], "about": "In our oxidations by peroxides, ωB97M-V is on average 14 kJ/mol (about 12% of the barrier) above CCSD(T) at 100 highest saddles whose O–O is over 1.7 Å, by up to 49, but on average level with it at 292 shorter ones. So a barrier with a long O–O is probably too high, and its choice between two mechanisms with unlike O–O lengths is unreliable."}, {"for": ["H₂O₂, as an oxidant", "HO₂⁻, as an oxidant", "peracetic acid, as an oxidant"], "about": "The products' complex is the lowest oxidised form that was found, which may lie further steps beyond the last saddle."}], "members": [{"member": "water", "note": "Associative.", "ωB97M-V": 93.6, "PBE0-D3(BJ)": 80.9, "r²SCAN-D4": 71.5, "LC-ωPBE-D3(BJ)": 94.0, "CCSD(T)": 103.4, "ωB97M-V in C-PCM": 96.5}, {"member": "HF", "note": "Associative.", "ωB97M-V": 69.5, "PBE0-D3(BJ)": 65.5, "r²SCAN-D4": 49.6, "LC-ωPBE-D3(BJ)": 74.2, "CCSD(T)": 79.4, "ωB97M-V in C-PCM": 76.4}, {"member": "F⁻", "note": "Associative.", "ωB97M-V": 67.0, "PBE0-D3(BJ)": 61.9, "r²SCAN-D4": 47.6, "LC-ωPBE-D3(BJ)": 76.1, "CCSD(T)": 77.5, "ωB97M-V in C-PCM": 59.2}, {"member": "HF₂⁻", "note": "Associative.", "ωB97M-V": 52.7, "PBE0-D3(BJ)": 55.2, "r²SCAN-D4": 45.1, "LC-ωPBE-D3(BJ)": 62.8, "CCSD(T)": 62.8, "ωB97M-V in C-PCM": 49.1}, {"member": "H₂O₂, as an oxidant", "note": "Oxidation in several steps.", "ωB97M-V": 119.0, "PBE0-D3(BJ)": 94.1, "r²SCAN-D4": 54.6, "LC-ωPBE-D3(BJ)": 136.7, "CCSD(T)": 112.9, "ωB97M-V in C-PCM": 122.4}, {"member": "HO₂⁻, as an oxidant", "note": "Oxidation in several steps.", "ωB97M-V": 59.2, "PBE0-D3(BJ)": 46.6, "r²SCAN-D4": 37.3, "LC-ωPBE-D3(BJ)": 80.2, "CCSD(T)": 43.3, "ωB97M-V in C-PCM": 59.1}, {"member": "peracetic acid, as an oxidant", "note": "Oxidation in several steps.", "ωB97M-V": 96.3, "PBE0-D3(BJ)": 80.1, "r²SCAN-D4": 49.2, "LC-ωPBE-D3(BJ)": 110.6, "ωB97M-V in C-PCM": 101.0}], "agreement": {"margin": 4.0, "all methods": {"on_each_member's_sign": {"agree": 7, "disagree": 0}, "on_each_pair's_order": {"agree": 12, "disagree": 5, "too_close_to_tell": 4}}, "PBE0-D3(BJ) against ωB97M-V": {"on_each_member's_sign": {"agree": 7, "disagree": 0}, "on_each_pair's_order": {"agree": 18, "disagree": 1, "too_close_to_tell": 2}, "mean_difference": -10.4, "mean_absolute_difference_as_percent_of_the_mean_size": 14.0, "mean_absolute_difference_in_changes_between_members_as_percent_of_their_mean_size": 38.1}, "r²SCAN-D4 against ωB97M-V": {"on_each_member's_sign": {"agree": 7, "disagree": 0}, "on_each_pair's_order": {"agree": 14, "disagree": 2, "too_close_to_tell": 5}, "mean_difference": -28.9, "mean_absolute_difference_as_percent_of_the_mean_size": 36.3, "mean_absolute_difference_in_changes_between_members_as_percent_of_their_mean_size": 76.1}, "LC-ωPBE-D3(BJ) against ωB97M-V": {"on_each_member's_sign": {"agree": 7, "disagree": 0}, "on_each_pair's_order": {"agree": 17, "disagree": 2, "too_close_to_tell": 2}, "mean_difference": 11.0, "mean_absolute_difference_as_percent_of_the_mean_size": 13.9, "mean_absolute_difference_in_changes_between_members_as_percent_of_their_mean_size": 31.0}, "ωB97M-V in C-PCM against ωB97M-V": {"on_each_member's_sign": {"agree": 7, "disagree": 0}, "on_each_pair's_order": {"agree": 18, "disagree": 0, "too_close_to_tell": 3}, "mean_difference": 0.914, "mean_absolute_difference_as_percent_of_the_mean_size": 5.3, "mean_absolute_difference_in_changes_between_members_as_percent_of_their_mean_size": 21.4}, "CCSD(T) against ωB97M-V": {"on_each_member's_sign": {"agree": 6, "disagree": 0}, "on_each_pair's_order": {"agree": 13, "disagree": 1, "too_close_to_tell": 1}, "mean_difference": 3.05, "mean_absolute_difference_as_percent_of_the_mean_size": 13.5, "mean_absolute_difference_in_changes_between_members_as_percent_of_their_mean_size": 41.3}}}, {"quantity": "the path's highest free energy above the separate reactants at 25 °C, in kJ/mol", "methods_and_checks": ["Each cluster is a free molecule, whose name gives the bond that breaks after a dash, or as atoms 1 and 2 of its SMILES, and one step's rate isn't a film's etch rate. The functionals' values are def2-TZVPD single points by PySCF 2.15.1, in SMD water unless another continuum is named, on B3LYP-D4's structures, which a learned potential proposed, and with B3LYP-D4's vibrations. Any CCSD(T) is Psi4 1.11's DLPNO, with MP2's correction to the basis limit and ωB97M-V's solvation. The separate reactants are the cluster alone, and the etchant with its waters, each at 1 mol/L but for water, which is pure. Every method's barrier is along the path whose top is the lowest found by ωB97M-V, though it may start from a minimum beside that path, and every method's highest free energy is on that same path, which needn't be the lowest by the other methods. These calculations missed their check against measurements. ωB97M-V's barriers are 13 kJ/mol (17%) off on average for molecules in water, and order 49 of 53 clearly different pairs rightly, but its differences are about as far off as the measured ones are large. Against films' etch rates it's 27 kJ/mol (30%) off for Si, Ge and their compounds, and 44 (54%) too low for metals' oxides. It orders only 24 of 35 clear pairs of films rightly, and wrongly makes nitride faster than silica in dilute HF, and Ge slower than Si in H₂O₂.", {"for": ["H₂O₂, as an oxidant", "HO₂⁻, as an oxidant", "peracetic acid, as an oxidant"], "about": "In our oxidations by peroxides, ωB97M-V is on average 14 kJ/mol (about 12% of the barrier) above CCSD(T) at 100 highest saddles whose O–O is over 1.7 Å, by up to 49, but on average level with it at 292 shorter ones. So a barrier with a long O–O is probably too high, and its choice between two mechanisms with unlike O–O lengths is unreliable."}, {"for": ["H₂O₂, as an oxidant", "HO₂⁻, as an oxidant", "peracetic acid, as an oxidant"], "about": "The products' complex is the lowest oxidised form that was found, which may lie further steps beyond the last saddle."}], "members": [{"member": "water", "ωB97M-V": 93.6, "PBE0-D3(BJ)": 80.9, "r²SCAN-D4": 71.5, "LC-ωPBE-D3(BJ)": 94.0, "CCSD(T)": 103.4, "ωB97M-V in C-PCM": 96.5}, {"member": "HF", "ωB97M-V": 69.5, "PBE0-D3(BJ)": 65.5, "r²SCAN-D4": 49.6, "LC-ωPBE-D3(BJ)": 74.2, "CCSD(T)": 79.4, "ωB97M-V in C-PCM": 76.4}, {"member": "F⁻", "ωB97M-V": 67.0, "PBE0-D3(BJ)": 61.9, "r²SCAN-D4": 47.6, "LC-ωPBE-D3(BJ)": 76.1, "CCSD(T)": 77.5, "ωB97M-V in C-PCM": 59.2}, {"member": "HF₂⁻", "ωB97M-V": 52.7, "PBE0-D3(BJ)": 55.2, "r²SCAN-D4": 45.1, "LC-ωPBE-D3(BJ)": 62.8, "CCSD(T)": 62.8, "ωB97M-V in C-PCM": 49.1}, {"member": "H₂O₂, as an oxidant", "ωB97M-V": 119.0, "PBE0-D3(BJ)": 94.1, "r²SCAN-D4": 54.6, "LC-ωPBE-D3(BJ)": 136.7, "CCSD(T)": 112.9, "ωB97M-V in C-PCM": 122.4}, {"member": "HO₂⁻, as an oxidant", "ωB97M-V": 56.3, "PBE0-D3(BJ)": 40.1, "r²SCAN-D4": 28.4, "LC-ωPBE-D3(BJ)": 79.7, "CCSD(T)": 41.1, "ωB97M-V in C-PCM": 50.7}, {"member": "peracetic acid, as an oxidant", "ωB97M-V": 96.3, "PBE0-D3(BJ)": 80.1, "r²SCAN-D4": 49.2, "LC-ωPBE-D3(BJ)": 110.6, "ωB97M-V in C-PCM": 101.0}], "agreement": {"margin": 4.0, "all methods": {"on_each_member's_sign": {"agree": 7, "disagree": 0}, "on_each_pair's_order": {"agree": 12, "disagree": 4, "too_close_to_tell": 5}}, "PBE0-D3(BJ) against ωB97M-V": {"on_each_member's_sign": {"agree": 7, "disagree": 0}, "on_each_pair's_order": {"agree": 18, "disagree": 0, "too_close_to_tell": 3}, "mean_difference": -10.9, "mean_absolute_difference_as_percent_of_the_mean_size": 14.7, "mean_absolute_difference_in_changes_between_members_as_percent_of_their_mean_size": 38.5}, "r²SCAN-D4 against ωB97M-V": {"on_each_member's_sign": {"agree": 7, "disagree": 0}, "on_each_pair's_order": {"agree": 14, "disagree": 1, "too_close_to_tell": 6}, "mean_difference": -29.8, "mean_absolute_difference_as_percent_of_the_mean_size": 37.6, "mean_absolute_difference_in_changes_between_members_as_percent_of_their_mean_size": 76.5}, "LC-ωPBE-D3(BJ) against ωB97M-V": {"on_each_member's_sign": {"agree": 7, "disagree": 0}, "on_each_pair's_order": {"agree": 16, "disagree": 1, "too_close_to_tell": 4}, "mean_difference": 11.4, "mean_absolute_difference_as_percent_of_the_mean_size": 14.4, "mean_absolute_difference_in_changes_between_members_as_percent_of_their_mean_size": 32.8}, "ωB97M-V in C-PCM against ωB97M-V": {"on_each_member's_sign": {"agree": 7, "disagree": 0}, "on_each_pair's_order": {"agree": 18, "disagree": 0, "too_close_to_tell": 3}, "mean_difference": 0.129, "mean_absolute_difference_as_percent_of_the_mean_size": 6.3, "mean_absolute_difference_in_changes_between_members_as_percent_of_their_mean_size": 23.5}, "CCSD(T) against ωB97M-V": {"on_each_member's_sign": {"agree": 6, "disagree": 0}, "on_each_pair's_order": {"agree": 13, "disagree": 0, "too_close_to_tell": 2}, "mean_difference": 3.17, "mean_absolute_difference_as_percent_of_the_mean_size": 13.4, "mean_absolute_difference_in_changes_between_members_as_percent_of_their_mean_size": 39.7}}}, {"quantity": "the free energy of the whole reaction with the neutral reagent, between separate molecules with no explicit water at 25 °C, in kJ/mol", "methods_and_checks": ["Each cluster is a free molecule, whose name gives the bond that breaks after a dash, or as atoms 1 and 2 of its SMILES, and one step's rate isn't a film's etch rate. The functionals' values are def2-TZVPD single points by PySCF 2.15.1, in SMD water unless another continuum is named, on B3LYP-D4's structures, which a learned potential proposed, and with B3LYP-D4's vibrations. Any CCSD(T) is Psi4 1.11's DLPNO, with MP2's correction to the basis limit and ωB97M-V's solvation. The separate reactants are the cluster alone, and the etchant with its waters, each at 1 mol/L but for water, which is pure.", "Against eight measured equilibria, ωB97M-V's net reactions are 28 kJ/mol (109%) too favourable for the four in which HF replaces a borate's OH, and 6 (47%) off on average for the rest.", {"for": ["HF"], "about": "Against the NBS tables (Wagman et al., J. Phys. Chem. Ref. Data 11, Suppl. 2, 1982), ωB97M-V in SMD hydrates a lone HF 14 kJ/mol (43%) too weakly, and a water 4 kJ/mol (16%) too strongly, which by itself makes the side with HF too high."}], "members": [{"member": "water", "ωB97M-V": -92.2, "PBE0-D3(BJ)": -83.9, "r²SCAN-D4": -97.3, "LC-ωPBE-D3(BJ)": -87.3, "CCSD(T)": -90.9, "ωB97M-V in C-PCM": -100.3}, {"member": "HF", "ωB97M-V": -127.2, "PBE0-D3(BJ)": -116.9, "r²SCAN-D4": -134.1, "LC-ωPBE-D3(BJ)": -120.7, "CCSD(T)": -125.9, "ωB97M-V in C-PCM": -132.3}, {"member": "H₂O₂, as an oxidant", "ωB97M-V": -449.7, "PBE0-D3(BJ)": -442.2, "r²SCAN-D4": -446.5, "LC-ωPBE-D3(BJ)": -449.3, "CCSD(T)": -461.2, "ωB97M-V in C-PCM": -447.9}, {"member": "peracetic acid, as an oxidant", "ωB97M-V": -453.1, "PBE0-D3(BJ)": -443.2, "r²SCAN-D4": -440.4, "LC-ωPBE-D3(BJ)": -453.7, "CCSD(T)": -461.8, "ωB97M-V in C-PCM": -449.3}], "agreement": {"margin": 4.0, "all methods": {"on_each_member's_sign": {"agree": 4, "disagree": 0}, "on_each_pair's_order": {"agree": 5, "disagree": 1}}, "PBE0-D3(BJ) against ωB97M-V": {"on_each_member's_sign": {"agree": 4, "disagree": 0}, "on_each_pair's_order": {"agree": 5, "disagree": 0, "too_close_to_tell": 1}, "mean_difference": 9.0, "mean_absolute_difference_as_percent_of_the_mean_size": 3.2, "mean_absolute_difference_in_changes_between_members_as_percent_of_their_mean_size": 0.7}, "r²SCAN-D4 against ωB97M-V": {"on_each_member's_sign": {"agree": 4, "disagree": 0}, "on_each_pair's_order": {"agree": 5, "disagree": 0, "too_close_to_tell": 1}, "mean_difference": 0.975, "mean_absolute_difference_as_percent_of_the_mean_size": 2.5, "mean_absolute_difference_in_changes_between_members_as_percent_of_their_mean_size": 4.8}, "LC-ωPBE-D3(BJ) against ωB97M-V": {"on_each_member's_sign": {"agree": 4, "disagree": 0}, "on_each_pair's_order": {"agree": 5, "disagree": 0, "too_close_to_tell": 1}, "mean_difference": 2.8, "mean_absolute_difference_as_percent_of_the_mean_size": 1.1, "mean_absolute_difference_in_changes_between_members_as_percent_of_their_mean_size": 1.8}, "CCSD(T) against ωB97M-V": {"on_each_member's_sign": {"agree": 4, "disagree": 0}, "on_each_pair's_order": {"agree": 5, "disagree": 0, "too_close_to_tell": 1}, "mean_difference": -4.4, "mean_absolute_difference_as_percent_of_the_mean_size": 2.0, "mean_absolute_difference_in_changes_between_members_as_percent_of_their_mean_size": 3.4}, "ωB97M-V in C-PCM against ωB97M-V": {"on_each_member's_sign": {"agree": 4, "disagree": 0}, "on_each_pair's_order": {"agree": 5, "disagree": 0, "too_close_to_tell": 1}, "mean_difference": -1.9, "mean_absolute_difference_as_percent_of_the_mean_size": 1.7, "mean_absolute_difference_in_changes_between_members_as_percent_of_their_mean_size": 3.0}}}]}